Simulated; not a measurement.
{"formula": "Zr2FePd9", "space_group": "P4/mmm", "property": "altermagnetism and spin splitting", "method": {"name": "r²SCAN", "program": "dft", "known_error": "Its classing of a given order agreed with a second analysis for all 137 antiferromagnets in our tests, so it is as sure as the calculated order and structure."}, "notes": ["In the calculated order, spins are opposed in half of the Fe–Fe pairs at 3.96 Å and in all at 5.61 Å. The real crystal's pattern can be another.", "The remaining notes are on the crystal's structure and ground state.", "r²SCAN can give a metal moments that are too large, or that the real one lacks, and can choose the wrong order."], "values": {"is_altermagnet": false, "largest_spin_moment_within_a_sphere_μB": 3.66}, "structure": {"cell": {"a": 3.965, "c": 11.816}, "sites": [["Zr", "2g", 0, 0, 0.3265], ["Fe", "1a", 0, 0, 0], ["Pd", "1c", 0.5, 0.5, 0], ["Pd", "2e", 0, 0.5, 0.5], ["Pd", "2h", 0.5, 0.5, 0.3312], ["Pd", "4i", 0, 0.5, 0.1613]], "relaxed_in": "r²SCAN", "starting_structure": "a calculated one from the Alexandria database"}, "ground_state": {"method": "r²SCAN", "program": "dft", "energy_above_hull_meV_per_atom": 0, "magnetic_order": "antiferromagnetic"}, "notes_on_the_results": {"notes": ["It isn't an altermagnet, since a translation takes one spin's atoms to the other's, which makes the two spins' bands the same at every k-point. None of the orders that were searched is one."]}}